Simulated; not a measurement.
{"formula": "HgGa2Se2", "space_group": "R-3m", "property": "Seebeck coefficient against doping and temperature", "of": {"carriers": "holes"}, "method": {"name": "Boltzmann equation at a constant relaxation time, on r²SCAN's bands with spin–orbit coupling and without rVV10", "program": "The DFT code and BoltzTraP2 26.3.1", "known_error": "In our only tests with gaps over 1 eV in r²SCAN, on three oxides and TiCoSb, whose gaps reach 2.2 eV, it fell short of all 14 measured coefficients, typically by a third. Our checks add no k-points between the lines that a note describes, so a value can occasionally be off by several times what they show, above all where many bands cross near an edge, as in a supercell."}, "notes": ["Each mass is that of one parabolic band with as many holes and the same conductivity or Seebeck coefficient.", "The values without an axis are for grains of all orientations side by side.", "While one sign of carrier conducts, the coefficient depends on how the relaxation time changes with energy, and not on its length. The second set of values has scattering in proportion to the density of states, which in doped crystals missed measurements by more, nearly always falling short, and sometimes had the wrong sign.", "Doping only moves the Fermi level in the static crystal's bands, which is crude at 10²¹ per cm³. Phonon drag and polarons are left out, and whether the crystal can be so doped or so heated isn't calculated.", "The remaining notes are on the crystal's structure and ground state.", "The gap in r²SCAN+rVV10 is typically 20 to 30% too narrow, by our tests."], "caution": "Some of these results are doubtful; see the notes after them.", "values": {"net_doping_per_cm3": [1e+18, 1e+19, 1e+20, 1e+21], "seebeck_coefficient_microvolt_per_K": {"300 K": [471, 276, 106, 26], "600 K": [560, 362, 176, 61], "900 K": [616, 418, 228, 96]}, "seebeck_coefficient_with_scattering_by_density_of_states_microvolt_per_K": {"300 K": [424, 231, 74, 4], "600 K": [512, 316, 133, 5], "900 K": [562, 365, 174, 19]}, "seebeck_coefficient_by_axis_microvolt_per_K": {"a": {"300 K": [490, 295, 126, 40], "600 K": [591, 394, 207, 105], "900 K": [664, 468, 279, 155]}, "c": {"300 K": [468, 274, 104, 22], "600 K": [555, 358, 171, 48], "900 K": [607, 410, 218, 75]}}, "conductivity_over_relaxation_time_1e18_per_ohm_m_s": {"300 K": [0.079, 0.78, 7.1, 49], "600 K": [0.07, 0.69, 6.5, 48], "900 K": [0.063, 0.62, 6.0, 45]}, "conductivity_over_relaxation_time_by_axis_1e18_per_ohm_m_s": {"a": {"300 K": [0.012, 0.12, 1.3, 16], "600 K": [0.013, 0.13, 1.3, 17], "900 K": [0.014, 0.14, 1.4, 17]}, "c": {"300 K": [0.21, 2.1, 19, 120], "600 K": [0.18, 1.8, 17, 110], "900 K": [0.16, 1.6, 15, 100]}}, "undoped_seebeck_coefficient_microvolt_per_K": {"600 K": -193, "900 K": -167}, "undoped_seebeck_coefficient_with_scattering_by_density_of_states_microvolt_per_K": {"600 K": -247, "900 K": -160}, "undoped_seebeck_coefficient_by_axis_microvolt_per_K": {"a": {"600 K": -1050, "900 K": -721}, "c": {"600 K": 478, "900 K": 287}}, "undoped_conductivity_over_relaxation_time_1e18_per_ohm_m_s": {"600 K": 1e-05, "900 K": 0.0018}, "undoped_conductivity_over_relaxation_time_by_axis_1e18_per_ohm_m_s": {"a": {"600 K": 6.9e-06, "900 K": 0.0012}, "c": {"600 K": 1.8e-05, "900 K": 0.003}}, "undoped_carriers_of_each_sign_per_cm3": {"600 K": 65000000000000.0, "900 K": 1.2e+16}, "fermi_level_below_the_valence_band_top_eV": {"300 K": [-0.08, -0.02, 0.08, 0.37], "600 K": [-0.21, -0.09, 0.05, 0.35], "900 K": [-0.37, -0.19, 0.01, 0.32]}, "conductivity_mass_in_electron_masses": {"300 K": [0.36, 0.36, 0.4, 0.58], "600 K": [0.4, 0.41, 0.43, 0.59], "900 K": [0.45, 0.45, 0.47, 0.62]}, "seebeck_mass_in_electron_masses": {"300 K": [0.84, 0.84, 0.84, 0.86], "600 K": [0.83, 0.84, 0.84, 1.0], "900 K": [0.86, 0.86, 0.87, 1.1]}, "highest_power_factor_over_relaxation_time_1e10_W_per_m_K2_s": {"300 K": 8.5, "600 K": 21, "900 K": 42}, "doping_at_that_power_factor_per_cm3": {"300 K": 5e+19, "600 K": 1e+20, "900 K": 1e+21}, "seebeck_coefficient_at_that_power_factor_microvolt_per_K": {"300 K": 146, "600 K": 148, "900 K": 96}, "with_a_coefficient_of_at_least_100_microvolt_per_K": {"highest_power_factor_over_relaxation_time_1e10_W_per_m_K2_s": {"900 K": 40}, "doping_at_that_power_factor_per_cm3": {"900 K": 8e+20}, "seebeck_coefficient_at_that_power_factor_microvolt_per_K": {"900 K": 101}}, "gap_of_these_bands_eV": 1.42}, "structure": {"cell": {"a": 3.74, "c": 32.624}, "sites": [["Hg", "3a", 0, 0, 0], ["Ga", "6c", 0, 0, 0.4628], ["Se", "6c", 0, 0, 0.2396]], "relaxed_in": "r²SCAN+rVV10", "starting_structure": "a calculated one from the Alexandria database"}, "ground_state": {"method": "r²SCAN+rVV10", "program": "dft", "energy_above_hull_meV_per_atom": 49, "magnetic_order": "none"}, "notes_on_the_results": {"notes": ["The bands have a gap of 1.42 eV, against a gap of 1.50 eV without spin–orbit coupling.", "Within 0.3 eV of their top, the valence bands have maxima at Γ (one valley).", "The sums count the calculated bands' states within 1.2 eV of the band edges, with BoltzTraP2's limit on the Fermi function's argument (fd._FD_XMAX) set to 60. For the second set, our script finds the mean squared velocity at each energy in bins of 0.005 meV, on up to eight randomly shifted k-meshes.", "BoltzTraP2 interpolated the bands from 1,688 k-points that symmetry leaves distinct, and misses further points near the edges by about 1 meV. The crystal's lattice planes lie up to 10.9 Å apart, so each k-point near a band edge was put on a line of 12 across the zone, at right angles to those planes. As a check, the sums were repeated with lines of half as many, and with a Fourier series that is smoother from one line to the next, each time with other random shifts. That changes the given tables of Seebeck coefficients and conductivities by 4% or less, with a coefficient's size taken as at least 86 μV/K and at most 500.", "The undoped values hang on the gap, and the coefficient above all on the assumption that electrons and holes have the same relaxation time. At 600 and 900 K they hold only for a perfect crystal, since a real one's defects can outnumber so few carriers. At 300 K so few carriers cross the gap that they aren't given.", "The highest power factor is sought among the dopings of 10¹⁷ to 10²¹ per cm³ that give the coefficient the carriers' own sign, and leave the Fermi level within 0.5 eV of the gap. At 900 K it is still rising at one of those limits. At 900 K its coefficient is under 100 μV/K in size, so the carriers' own conduction of heat would leave a poor thermoelectric.", "The remaining notes are on the crystal's structure and ground state.", "The crystal's relaxation began in space group C2/m with 5 atoms in the primitive cell, and ended within 0.03 Å of the higher symmetry of space group R-3m."]}, "run_times": {"this_property": ["r²SCAN single point, 2 runs (5 atoms): 7 s (72 k-points) and 13 s (300 k-points) on 4 vCPUs (AMD EPYC).", "r²SCAN single point with band energies, 2 runs (5 atoms, 72 k-points): 8 s (bands at 26 k-points) and 15 s (bands at 146 k-points) on 4 vCPUs (AMD EPYC).", "r²SCAN+SOC single point with band energies, 3 runs (5 atoms, 72 k-points): from 12 s (bands at 86 k-points) to 27 s (bands at 255 k-points) on 16 vCPUs (AMD EPYC), summing to 58 s.", "r²SCAN+SOC single point with band energies, 5 runs (5 atoms, 72 k-points, bands at 225 k-points): 78 s to 2.9 min each on 4 vCPUs (Intel Xeon), summing to 11 min.", "BoltzTraP2, band interpolation and Boltzmann transport, 3 runs (5 atoms, 5 bands): from 13 s to 32 s (both of those: 1,688 irreducible k-points) on 4 vCPUs (AMD EPYC), summing to 67 s.", "BoltzTraP2, band interpolation and search for valleys (5 atoms, 5 bands, 569 irreducible k-points): 7 s on 4 vCPUs (AMD EPYC).", "Together these used 66 vCPU-minutes."]}}